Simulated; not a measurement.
{"formula": "Y6SbP4", "space_group": "Cmcm", "property": "electric field gradients and quadrupole couplings", "method": {"name": "r²SCAN", "program": "dft", "known_error": "These runs use the DFT code's usual PAW data, as the ground state did."}, "notes": ["The gradients are for atoms at rest. Vzz is the tensor's principal value of largest size. A coupling is the size of eQVzz/h, for the isotope's tabulated quadrupole moment Q (Stone, IAEA, INDC(NDS)-0833, 2021). A site's number counts its element's sites in the structure's order.", "Spin–orbit coupling is left out, which can move the gradients at and beside Sb. In our tests it moved some heavy elements' by next to nothing, and Bi's in Bi₂Se₃ by over half.", "The gradients are those of the magnetic state, whose order, uneven filling of the orbitals or slight distortion can give a site a gradient or an asymmetry that the structure's symmetry forbids. Where it makes a site's atoms differ, the largest is given. An NQR line leaves out the hyperfine field of that order, which would split it."], "caution": "Some of these results are doubtful; see the notes after them.", "structure": {"cell": {"a": 4.064, "b": 13.244, "c": 20.356}, "sites": [["Y", "4a", 0, 0, 0], ["Y", "4c", 0, 0.1657, 0.25], ["Y", "8f", 0, 0.2723, 0.581], ["Y", "8f", 0, 0.4613, 0.1588], ["Sb", "4c", 0, 0.8381, 0.25], ["P", "8f", 0, 0.0936, 0.1248], ["P", "8f", 0, 0.3629, 0.0421]], "relaxed_in": "r²SCAN", "starting_structure": "a calculated one from the Alexandria database"}, "values": {"sites": {"Y1": {"Vzz_1e21_V_per_m2": -1.24, "asymmetry": 0.34}, "Y2": {"Vzz_1e21_V_per_m2": -6.5, "asymmetry": 0.2}, "Y3": {"Vzz_1e21_V_per_m2": 6.44, "asymmetry": 0.01}, "Y4": {"Vzz_1e21_V_per_m2": 0.94, "asymmetry": 0.93}, "Sb": {"Vzz_1e21_V_per_m2": -11.6, "asymmetry": 0.75, "Vzz_axis": "along a", "isotope": "121Sb", "quadrupole_coupling_size_MHz": 152, "highest_NQR_line_MHz": 41.9}, "P1": {"Vzz_1e21_V_per_m2": -0.55, "asymmetry": 0.2}, "P2": {"Vzz_1e21_V_per_m2": -1.28, "asymmetry": 0.24}}}, "ground_state": {"method": "r²SCAN", "program": "dft", "energy_above_hull_meV_per_atom": 0, "magnetic_order": "antiferromagnetic"}, "notes_on_the_results": {"notes": ["By Löwdin's projections in the DFT code, Sb's p orbital along the axis of Vzz holds 1.37 electrons, and the two across it 1.33 each on average. These counts move charge from anions to cations, so they compare only between sites with like neighbours, and to about 0.03 electron. In our tests an imbalance of under 0.2 electron followed the gradient poorly.", "At Y1, Y2, Y3, Y4, P1 and P2, a coarser mesh of k-points may change the gradient by up to a quarter, or by 0.04 × 10²¹ V/m² where it is small.", "Where the asymmetry is near 1, Vzz's sign and axis say little.", "The remaining notes are on the crystal's structure and ground state.", "DFT often gives a metal weak moments that the real one lacks, so this one's may not be real."]}, "run_times": {"this_property": ["r²SCAN single point with electric field gradients (44 atoms, 96 k-points, spin-polarised): 9.0 min on 16 vCPUs (Intel Xeon).", "r²SCAN single point with electric field gradients on a coarser k-mesh as a check (44 atoms, 60 k-points, spin-polarised): 2.2 min on 16 vCPUs (Intel Xeon).", "r²SCAN single point, 2 runs (44 atoms, 80 k-points, spin-polarised): 3.2 to 3.7 min each on 16 vCPUs (AMD EPYC).", "Together these used 4.8 vCPU-hours."]}}